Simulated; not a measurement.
{"formula": "ZnGa2S4", "space_group": "P-42m", "property": "infrared spectrum", "method": {"name": "r²SCAN, from the harmonic vibrations at Γ and the Born charges", "program": "dft", "known_error": "In our tests of r²SCAN on 200 measured infrared and Raman lines of 41 crystals, half of the frequencies were within 1.6% and nine in ten within 7%, soft ones worst, but no intensity was compared with a measurement."}, "notes": ["By symmetry, the optical modes are 2A1 + B1, seen in Raman spectra alone; 3B2 + 5E, seen in both Raman and infrared spectra; and 2A2, seen in neither.", "Only a few kinds of bond are examined in naming a mode's motion, so it may also stretch others.", "The lines are at their harmonic, transverse frequencies. Stability away from Γ wasn't calculated. Intensities are areas, averaged over directions and for a mole of the formula as it's written. A relative one has the largest as 100, and is null where symmetry forbids the line. Brackets give the direction of the field that is absorbed. Only the main shares of the kinetic energy are given.", "The remaining notes are on the crystal's structure and ground state.", "A real form can lie above another if it is made at high pressure or temperature. DFT can also misrank two forms, as r²SCAN puts rutile above anatase, and hcp Co above bcc.", "The gap in r²SCAN is typically 20 to 30% too narrow, by our tests."], "caution": "The crystal's structure or ground state is in some doubt; see the notes after the results.", "structure": {"cell": {"a": 5.191, "c": 5.387}, "sites": [["Zn", "1a", 0, 0, 0], ["Ga", "2f", 0.5, 0, 0.5], ["S", "4n", 0.2621, 0.2621, 0.2453]], "relaxed_in": "r²SCAN", "starting_structure": "a calculated one from the Materials Project"}, "values": {"infrared_active_lines": 8, "strongest_line_cm-1": 314, "its_intensity_km_per_mol": 921, "total_intensity_km_per_mol": 2107, "highest_polar_longitudinal_frequency_cm-1": 392, "lines": [{"frequency_cm-1": 99, "symmetry": "E (⊥ c)", "relative_intensity": 0, "raman_active": true, "kinetic_energy": "Zn 48%, Ga 33%, S 18%"}, {"frequency_cm-1": 107, "symmetry": "A2", "relative_intensity": null, "raman_active": false, "kinetic_energy": "Ga 79%, S 21%"}, {"frequency_cm-1": 128, "symmetry": "B2 (∥ c)", "relative_intensity": 7, "raman_active": true, "kinetic_energy": "Zn 57%, S 38%"}, {"frequency_cm-1": 150, "symmetry": "E (⊥ c)", "relative_intensity": 14, "raman_active": true, "kinetic_energy": "Ga 52%, S 48%"}, {"frequency_cm-1": 264, "symmetry": "A1", "relative_intensity": null, "raman_active": true, "kinetic_energy": "S 100%"}, {"frequency_cm-1": 272, "symmetry": "B2 (∥ c)", "relative_intensity": 6, "raman_active": true, "kinetic_energy": "S 70%, Zn 24%", "motion": "stretches Zn–S"}, {"frequency_cm-1": 273, "symmetry": "E (⊥ c)", "relative_intensity": 17, "raman_active": true, "kinetic_energy": "S 44%, Zn 28%, Ga 28%", "motion": "stretches Zn–S"}, {"frequency_cm-1": 314, "symmetry": "E (⊥ c)", "relative_intensity": 100, "raman_active": true, "kinetic_energy": "S 78%, Ga 19%", "motion": "stretches Ga–S"}, {"frequency_cm-1": 337, "symmetry": "E (⊥ c)", "relative_intensity": 33, "raman_active": true, "kinetic_energy": "S 74%, Ga 26%", "motion": "stretches Ga–S"}, {"frequency_cm-1": 344, "symmetry": "A2", "relative_intensity": null, "raman_active": false, "kinetic_energy": "S 79%, Ga 21%", "motion": "stretches Ga–S"}, {"frequency_cm-1": 347, "symmetry": "B2 (∥ c)", "relative_intensity": 52, "raman_active": true, "kinetic_energy": "S 53%, Ga 47%", "motion": "stretches Ga–S"}, {"frequency_cm-1": 348, "symmetry": "A1", "relative_intensity": null, "raman_active": true, "kinetic_energy": "S 100%", "motion": "stretches Zn–S and Ga–S"}, {"frequency_cm-1": 354, "symmetry": "B1", "relative_intensity": null, "raman_active": true, "kinetic_energy": "S 100%", "motion": "stretches Ga–S"}]}, "ground_state": {"method": "r²SCAN", "program": "dft", "energy_above_hull_meV_per_atom": 9, "magnetic_order": "none"}, "notes_on_the_results": {"notes": ["The Born charges, as means over directions and each element's atoms, are 1.99 for Zn, 2.63 for Ga and −1.81 for S. A line's dipole needn't follow from the mean Born charges, since their principal values run from 1.73 to 2.52 for Zn, from 2.15 to 3.15 for Ga and from −2.43 to −1.01 for S.", "The remaining notes are on the crystal's structure and ground state.", "The crystal lies 9 meV per atom above another structure of this formula, one from the Materials Project in space group I-4."]}, "run_times": {"this_property": ["r²SCAN DFPT Γ-point phonons, permittivity and Born charges with their ground state (7 atoms, 96 k-points, further k-points of its own for the field's response): 44 s on 4 vCPUs (AMD EPYC 9R45)."]}}